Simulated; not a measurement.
{"formula": "Ca4Al6O12(SO4)", "space_group": "I-4", "property": "surface energy and band edges", "of": {"face": "(1 1 0)", "terminations": ["O, with O at 0.20 Å and Ca at 0.77 Å beneath it as cut", "Al, with Al at 0.17 Å and O at 0.29 Å beneath it as cut"]}, "method": {"name": "r²SCAN on a slab", "program": "dft"}, "notes": ["The cut breaks 6.6 Ca–O (2.29 to 2.64 Å) and 3.3 Al–O (1.74 to 1.75 Å) bonds per nm², for the two new faces together.", "The slab's two sides differ, so its energy and stress are their means, and any pair of numbers is in the order of the terminations.", "The slab is bare and stoichiometric. A learned potential (PET-OMat) chose its cut.", "The remaining notes are on the crystal's structure and ground state.", "The gap in r²SCAN is typically 20 to 30% too narrow, by our tests."], "caution": "Some of these results are doubtful; see the notes after them.", "values": {"mean_surface_energy_J_per_m2": null, "ionisation_energy_eV": null, "electron_affinity_eV": null}, "structure": {"cell": {"a": 9.232, "c": 9.31}, "sites": [["Ca", "8g", 0.2032, 0.2689, 0.0317], ["Al", "2a", 0, 0, 0], ["Al", "2b", 0, 0, 0.5], ["Al", "8g", 0.0131, 0.2489, 0.7458], ["S", "2c", 0, 0.5, 0.25], ["O", "8g", 0.0156, 0.3697, 0.1585], ["O", "8g", 0.0283, 0.841, 0.9057], ["O", "8g", 0.0701, 0.1474, 0.5978], ["O", "8g", 0.1477, 0.663, 0.7008]], "relaxed_in": "r²SCAN", "starting_structure": "a calculated one from the Alexandria database", "slab": {"atoms": 81, "thickness_A": 19.6, "surface_cell": {"a": 8.02, "b": 8.02, "gamma": 109.0}}}, "ground_state": {"method": "r²SCAN", "program": "dft", "energy_above_hull_meV_per_atom": 18, "magnetic_order": "none"}, "notes_on_the_results": {"notes": ["As cut, the slab has an electric field inside, from a polar cut or from charge that passes between its sides, and it wasn't relaxed. Another termination of this face needn't have one. Such a field tilts a slab's levels, and makes its energy depend on its thickness. So its figures are unreliable, and none is given as a value.", "The remaining notes are on the crystal's structure and ground state.", "Another structure of this formula, one from the Materials Project in space group Aem2, lies 8 meV per atom below the crystal."], "on_the_method": {"known_error": "None applies, since it gives no value."}}, "run_times": {"this_property": ["The learned potential PET-OMat, first guess at the structure, which DFT may not use (27 atoms): 14 s on 4 vCPUs (AMD EPYC).", "The learned potential PET-OMat, screening and relaxations of candidate slabs, 7 runs: from 2.6 min (at most 128 atoms, 1 face) to 14 min (at most 128 atoms, 12 faces) on 16 vCPUs, summing to 44 min.", "r²SCAN single point, 31 runs: from 11 s (27 atoms, 42 k-points) to 16 min (135 atoms, 35 k-points, cell with vacuum) on 16 vCPUs, summing to 1.9 h.", "r²SCAN single point, 5 runs (27 atoms): from 23 s (54 k-points) to 39 s (42 k-points) on 4 vCPUs (AMD EPYC), summing to 2.6 min.", "r²SCAN relaxation in a fixed cell, 2 runs (4 k-points, cell with vacuum): 74 s (81 atoms, 8 steps) and 3.1 min (135 atoms, 11 steps) on 16 vCPUs (AMD EPYC).", "r²SCAN single point with band energies (135 atoms, 6 k-points, bands at 17 k-points, cell with vacuum): 4.5 min on 16 vCPUs (AMD EPYC).", "r²SCAN single point with band energies, 2 runs (27 atoms, bands at 1 k-point): 10 s (16 k-points) and 13 s (3×3×3 k-mesh) on 4 vCPUs (AMD EPYC).", "HSE06 single point (27 atoms, 16 k-points): 14 s on 16 vCPUs (AMD EPYC).", "Together these used 45 vCPU-hours.", "These runs were for 9 cuts of its faces together."]}}